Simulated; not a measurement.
{"material": "Pmmn Cu₃Al(100) on I4/mmm MoSi₂(110)", "family": "joints between two conductors", "design": {"substrate": "MoSi2", "film": "Cu3Al", "fit": 1}, "method": "One abrupt interface between two stoichiometric slabs in vacuum, at 0 K, with the film strained to the substrate. Indices are on the axes of each space group's standard setting. Each crystal was relaxed beforehand in r²SCAN+rVV10 in VASP. The learned potential PET-MAD ranked its faces and endings, and with D3 chose the arrangement, and but for magnetic metals and some other magnets set the film's thinning and inner displacements and each slab's far face, which DFT holds as they are. r²SCAN+rVV10 in our DFT code (PAW, 480 eV, dipole correction) relaxed up to 6 Å on each side of the interface, and the same atoms of each slab alone, for up to three pairs of endings. The values are those of the pair with the highest work of separation less the cost of its two cuts, which is the potential's less what the bare slabs gain in DFT.", "check_against_measurements": {"summary": "The works were compared with published values for 30 pairs. The 6 pairs of solid elements, whose values rest on estimated surface energies, were 0.27 J/m² off (root mean square), but the 24 of a metal on a carbide, nitride or boride, mostly measured as liquid drops and then raised by 28% (the median by which the solid metals' calculated surface energies exceed their liquids' measured surface tensions), were 1.3 J/m² too high on average, and their differences hardly beat predicting none (1.15 against 1.26 J/m²). The work functions of 41 faces, nearly all of elements, were 0.31 eV off, and 0.11 eV too low on average. Works between other compounds, and the distance, are unchecked. About a fifth of the library was added after this comparison: most of its magnets, ordered alloys and semimetals, every crystal of over 24 atoms, and those with Pr, Nd or a noble gas.", "properties": {"work of separation": {"bar": "missed, with an error in a change of 1.18 J/m², against a bar of 0.45 and 1.44 for predicting no change", "least_change_taken_as_resolved": "1.45 J/m²"}, "contact potential": {"bar": "missed, with an error in a change of 0.41 eV, against a bar of 0.30 and 0.82 for predicting no change", "least_change_taken_as_resolved": "0.45 eV"}}}, "warnings": ["Nothing tests how far the two crystals would react in time, or whether this interface could be grown. Other faces, endings or oxygen contents can give very different values."], "substrate": {"formula": "MoSi2", "space_group": "I4/mmm", "lattice_lengths_A": [3.198, 3.198, 7.817], "face": "(110)", "cells_in_the_ending": 1, "outer_planes_before_relaxing": "MoSi₂, MoSi₂ at 2.3 Å", "on_the_relaxed_bare_face": "each element's outermost atom lies at a depth of 0.0 Å for Si and 0.1 Å for Mo", "bare_work_function_eV": 4.17}, "film": {"formula": "Cu3Al", "space_group": "Pmmn", "lattice_lengths_A": [4.175, 5.096, 4.498], "face": "(100)", "cells_in_the_ending": 1, "outer_planes_before_relaxing": "Cu₃Al, Cu₃Al at 2.1 Å", "on_the_relaxed_bare_face": "each element's outermost atom lies at a depth of 0.0 Å for Al and 0.1 Å for Cu", "note": "The lattice lengths are the unstrained crystal's, and the bare levels the strained film's.", "bare_work_function_eV": 4.91}, "fit": "3 cells of Cu₃Al(100) on 4 of MoSi₂(110), with [001] along [1-10], in 70.7 Å² and 144 atoms; the film is strained by +2.3% and +0.5% in the plane and −0.6% along its normal", "values": {"work_of_separation_J_per_m2": 3.45, "shortest_distance_across_A": 2.51, "contact_potential_eV": 0.74}, "standard_errors": {}, "definitions": {"work_of_separation_J_per_m2": "The energy to part the interface into two relaxed slabs, with the film still strained.", "shortest_distance_across_A": "The shortest distance between an atom of the substrate and one of the film.", "contact_potential_eV": "The film's work function less the substrate's, on the bare faces that join."}, "search": ["the learned potential PET-MAD, with D3's dispersion, relaxed 32 placings, and has a work of separation of 3.89 J/m² for this one", "MoSi₂ ends, before relaxing and in one cell of its face, in MoSi₂, MoSi₂ at 2.3 Å", "Cu₃Al ends, before relaxing and in one cell of its face, in Cu₃Al, Cu₃Al at 2.1 Å"], "other_endings": [], "bonding": "shortest distance across 2.51 Å (Cu–Si, the film's atom first); contacts within 1.17 times their covalent radii and 0.7 Å of both atoms' shortest: Cu–Si 25.5 per nm² at 2.51–2.63 Å, Al–Si 8.5 per nm² at 2.65–2.68 Å, Al–Mo 4.2 per nm² at 2.68–2.71 Å, Cu–Mo 12.7 per nm² at 2.70–2.74 Å", "structure": {"cell_A": [[2.265, 3.915, 0.0], [-13.533, 7.829, 0.0], [0.0, 0.0, 38.4]], "symbols": "Mo Si Si Mo Si Si Mo Si Si Mo Si Si Mo Si Si Mo Si Si Mo Si Si Mo Si Si Mo Si Si Mo Si Si Mo Si Si Mo Si Si Mo Si Si Mo Si Si Mo Si Si Mo Si Si Mo Si Si Mo Si Si Mo Si Si Mo Si Si Mo Si Si Mo Si Si Mo Si Si Mo Si Si Cu Cu Cu Al Cu Cu Cu Al Cu Cu Cu Al Cu Cu Cu Al Cu Cu Cu Al Cu Cu Cu Al Cu Cu Cu Al Cu Cu Cu Al Cu Cu Cu Al Cu Cu Cu Al Cu Cu Cu Al Cu Cu Cu Al Cu Cu Cu Al Cu Cu Cu Al Cu Cu Cu Al Cu Cu Cu Al Cu Cu Cu Al Cu Cu Cu Al", "substrate_atoms": 72, "positions_from_the_learned_potential_A": [[-5.63, 5.88, 7.42], [-7.91, 7.19, 7.33], [-3.36, 4.56, 7.33], [-6.77, 3.92, 9.6], [-4.52, 5.23, 9.56], [-6.75, 6.52, 9.56], [-5.63, 5.87, 11.83], [-7.9, 7.18, 11.83], [-3.37, 4.56, 11.83], [-4.5, 7.83, 14.07], [-4.52, 5.23, 14.07], [-6.75, 6.52, 14.08], [-5.64, 5.87, 16.32], [-7.89, 7.18, 16.33], [-3.37, 4.56, 16.3], [-4.48, 7.81, 18.48], [-4.51, 5.19, 18.56], [-6.75, 6.52, 18.64], [-10.15, 5.88, 7.42], [-12.42, 7.19, 7.33], [-7.87, 4.56, 7.33], [-9.02, 7.83, 9.6], [-9.03, 5.23, 9.56], [-11.27, 6.52, 9.56], [-10.15, 5.87, 11.83], [-10.15, 11.1, 11.83], [-5.62, 8.48, 11.83], [-9.02, 7.83, 14.07], [-9.04, 5.23, 14.08], [-11.26, 6.52, 14.08], [-10.15, 5.88, 16.33], [-10.15, 11.1, 16.32], [-5.62, 8.47, 16.33], [-8.99, 7.87, 18.48], [-8.99, 5.23, 18.58], [-11.28, 6.56, 18.58], [-12.4, 9.79, 7.42], [-1.14, 3.28, 7.33], [-10.12, 8.48, 7.33], [-13.53, 7.83, 9.6], [-11.28, 9.14, 9.56], [0.02, 2.61, 9.56], [1.13, 1.96, 11.83], [-1.13, 3.27, 11.83], [-10.13, 8.48, 11.83], [-11.27, 11.74, 14.07], [-11.28, 9.14, 14.07], [0.02, 2.6, 14.07], [-12.4, 9.78, 16.32], [-1.13, 3.26, 16.3], [-10.14, 8.48, 16.34], [2.24, 3.93, 18.48], [-11.29, 9.14, 18.63], [-0.01, 2.59, 18.57], [-3.38, 1.96, 7.42], [-5.65, 3.28, 7.33], [-1.11, 0.65, 7.33], [-2.25, 3.92, 9.6], [-2.26, 1.31, 9.56], [-4.5, 2.61, 9.56], [-3.38, 1.96, 11.83], [-3.38, 7.18, 11.83], [1.15, 4.56, 11.83], [-2.25, 3.91, 14.06], [-0.0, 5.22, 14.06], [-2.23, 6.51, 14.06], [-1.12, 5.87, 16.29], [-3.38, 7.17, 16.31], [1.14, 4.56, 16.31], [-2.25, 3.92, 18.44], [-0.01, 5.23, 18.55], [-4.48, 2.6, 18.56], [-4.51, 5.2, 30.98], [0.01, 5.2, 30.98], [-2.24, 6.5, 30.98], [-2.25, 3.89, 31.07], [-1.5, 5.19, 28.92], [-1.51, 2.59, 28.93], [-3.75, 3.89, 28.93], [-3.75, 6.51, 28.94], [-4.51, 5.2, 26.88], [0.02, 5.2, 26.88], [-2.25, 6.51, 26.87], [-2.25, 3.89, 26.87], [-1.49, 5.21, 24.82], [-1.5, 2.6, 24.81], [-3.75, 3.9, 24.81], [-3.74, 6.51, 24.81], [-4.51, 5.21, 22.75], [-2.24, 1.31, 22.75], [-4.49, 2.61, 22.75], [-2.23, 3.92, 22.74], [-1.45, 5.28, 20.65], [-1.46, 2.6, 20.68], [-3.76, 3.93, 20.68], [-3.76, 6.55, 20.77], [0.0, 2.59, 30.98], [-9.01, 10.42, 30.98], [-11.26, 11.72, 30.98], [-11.27, 9.11, 31.07], [-10.52, 10.41, 28.92], [-10.53, 7.81, 28.93], [-12.77, 9.11, 28.93], [0.76, 3.9, 28.94], [0.0, 2.59, 26.88], [-9.01, 10.42, 26.88], [-11.27, 11.73, 26.87], [-11.28, 9.11, 26.87], [-10.52, 10.41, 24.83], [-10.54, 7.8, 24.83], [-12.78, 9.12, 24.82], [0.76, 3.91, 24.81], [0.01, 2.59, 22.75], [-9.03, 10.4, 22.76], [-11.25, 11.72, 22.78], [-11.27, 9.1, 22.77], [-10.5, 10.37, 20.68], [-10.58, 7.74, 20.69], [-12.75, 9.15, 20.68], [0.8, 3.91, 20.77], [-9.02, 7.8, 30.98], [-4.5, 7.81, 30.98], [-6.75, 9.11, 30.98], [-6.76, 6.5, 31.07], [-6.01, 7.8, 28.92], [-6.02, 5.2, 28.93], [-8.26, 6.5, 28.93], [-8.26, 9.12, 28.94], [-9.02, 7.81, 26.88], [-4.5, 7.81, 26.88], [-6.76, 9.12, 26.87], [-6.76, 6.5, 26.87], [-6.01, 7.81, 24.83], [-6.0, 5.2, 24.83], [-8.27, 6.48, 24.83], [-8.26, 9.11, 24.82], [-9.05, 7.76, 22.79], [-4.51, 7.83, 22.78], [-6.76, 9.09, 22.77], [-6.78, 6.5, 22.77], [-6.05, 7.8, 20.69], [-5.99, 5.24, 20.69], [-8.3, 6.42, 20.68], [-8.3, 9.05, 20.78]], "relaxed_positions_A": [[-5.63, 5.88, 7.42], [-7.91, 7.19, 7.33], [-3.36, 4.56, 7.33], [-6.77, 3.92, 9.6], [-4.52, 5.23, 9.56], [-6.75, 6.52, 9.56], [-5.63, 5.87, 11.83], [-7.9, 7.18, 11.83], [-3.37, 4.56, 11.83], [-4.5, 7.83, 14.07], [-4.52, 5.22, 14.09], [-6.76, 6.52, 14.09], [-5.64, 5.86, 16.32], [-7.89, 7.17, 16.36], [-3.38, 4.56, 16.34], [-4.49, 7.82, 18.52], [-4.51, 5.18, 18.62], [-6.75, 6.51, 18.67], [-10.15, 5.88, 7.42], [-12.42, 7.19, 7.33], [-7.87, 4.56, 7.33], [-9.02, 7.83, 9.6], [-9.03, 5.23, 9.56], [-11.27, 6.52, 9.56], [-10.15, 5.87, 11.83], [-10.15, 11.1, 11.83], [-5.62, 8.48, 11.83], [-9.02, 7.83, 14.08], [-9.03, 5.22, 14.09], [-11.27, 6.52, 14.09], [-10.15, 5.87, 16.34], [-10.15, 11.09, 16.35], [-5.62, 8.47, 16.35], [-9.0, 7.86, 18.53], [-9.0, 5.23, 18.63], [-11.28, 6.55, 18.63], [-12.4, 9.79, 7.42], [-1.14, 3.28, 7.33], [-10.12, 8.48, 7.33], [-13.53, 7.83, 9.6], [-11.28, 9.14, 9.56], [0.02, 2.61, 9.56], [1.13, 1.96, 11.83], [-1.13, 3.27, 11.83], [-10.13, 8.48, 11.83], [-11.27, 11.74, 14.07], [-11.28, 9.14, 14.09], [0.01, 2.6, 14.09], [-12.41, 9.78, 16.32], [-1.13, 3.26, 16.34], [-10.15, 8.48, 16.36], [2.25, 3.92, 18.52], [-11.29, 9.13, 18.67], [-0.02, 2.59, 18.62], [-3.38, 1.96, 7.42], [-5.65, 3.28, 7.33], [-1.11, 0.65, 7.33], [-2.25, 3.92, 9.6], [-2.26, 1.31, 9.56], [-4.5, 2.61, 9.56], [-3.38, 1.96, 11.83], [-3.38, 7.18, 11.83], [1.15, 4.56, 11.83], [-2.25, 3.91, 14.07], [0.0, 5.22, 14.08], [-2.24, 6.52, 14.08], [-1.12, 5.86, 16.31], [-3.38, 7.17, 16.34], [1.13, 4.56, 16.34], [-2.25, 3.92, 18.5], [-0.01, 5.23, 18.61], [-4.49, 2.6, 18.61], [-4.51, 5.21, 31.05], [0.01, 5.21, 31.05], [-2.24, 6.51, 31.05], [-2.25, 3.91, 31.14], [-1.5, 5.21, 28.99], [-1.51, 2.61, 29.0], [-3.75, 3.91, 29.0], [-3.75, 6.53, 29.01], [-4.51, 5.21, 26.94], [0.02, 5.22, 26.94], [-2.25, 6.52, 26.94], [-2.25, 3.9, 26.94], [-1.48, 5.24, 24.88], [-1.5, 2.62, 24.86], [-3.74, 3.92, 24.86], [-3.73, 6.53, 24.87], [-4.51, 5.22, 22.81], [-2.23, 1.33, 22.8], [-4.49, 2.64, 22.8], [-2.23, 3.95, 22.78], [-1.42, 5.35, 20.69], [-1.45, 2.62, 20.73], [-3.77, 3.96, 20.73], [-3.73, 6.54, 20.79], [0.01, 2.6, 31.05], [-9.01, 10.43, 31.05], [-11.26, 11.73, 31.05], [-11.27, 9.13, 31.14], [-10.52, 10.43, 28.99], [-10.53, 7.83, 29.0], [-12.77, 9.13, 29.0], [0.76, 3.92, 29.01], [0.01, 2.6, 26.94], [-9.0, 10.44, 26.94], [-11.27, 11.74, 26.94], [-11.27, 9.12, 26.94], [-10.51, 10.44, 24.88], [-10.54, 7.81, 24.88], [-12.77, 9.13, 24.88], [0.76, 3.93, 24.86], [0.02, 2.6, 22.81], [-9.02, 10.41, 22.81], [-11.25, 11.75, 22.81], [-11.27, 9.11, 22.82], [-10.5, 10.37, 20.74], [-10.61, 7.77, 20.73], [-12.75, 9.2, 20.73], [0.77, 3.94, 20.79], [-9.02, 7.82, 31.05], [-4.5, 7.82, 31.05], [-6.75, 9.12, 31.05], [-6.76, 6.52, 31.14], [-6.01, 7.82, 28.99], [-6.02, 5.22, 29.0], [-8.26, 6.52, 29.0], [-8.26, 9.14, 29.01], [-9.02, 7.82, 26.94], [-4.49, 7.83, 26.94], [-6.76, 9.13, 26.94], [-6.76, 6.51, 26.94], [-6.0, 7.83, 24.88], [-6.01, 5.22, 24.88], [-8.27, 6.5, 24.88], [-8.26, 9.12, 24.87], [-9.05, 7.76, 22.83], [-4.5, 7.84, 22.81], [-6.77, 9.1, 22.81], [-6.78, 6.51, 22.82], [-6.06, 7.81, 20.74], [-5.97, 5.28, 20.73], [-8.27, 6.41, 20.73], [-8.29, 9.08, 20.8]], "largest_force_eV_per_A": 0.013}, "run_times": ["structure search with the learned potential PET-MAD and D3 (144 atoms): 192 s on 16 vCPUs (AMD EPYC).", "r²SCAN+rVV10 relaxation of a slab in our DFT code, 3 runs (72 to 144 atoms): 81 to 465 s each on 16 vCPUs (AMD EPYC).", "r²SCAN+rVV10 single point of a slab in our DFT code, 3 runs (72 to 144 atoms): 51 to 341 s each on 16 vCPUs (AMD EPYC)."]}